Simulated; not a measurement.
{"material": "amorphous SiO₂/largely crystalline HfO₂ with an oxide layer of 50% V and 50% W", "family": "dipole layers between amorphous silica and largely crystalline hafnia", "design": {"dopant": "V", "codopant": "W", "share": 50}, "added_cations_1e14_per_cm2": {"V": 3.63, "W": 3.63}, "method": "Learned potentials made this structure. NEP89 quenched the two films, and PET-MAD relaxed them, and then, with every mass set to 25 u, melted the middle of the stack at 5000 K, held it at 3200 K for 4.5 ps, cooled it to 1400 K in 9 ps and then to 100 K, and relaxed it. r²SCAN at 500 eV (PAW, Γ point, dipole correction) then relaxed it for up to 12 steps, towards 0.12 eV/Å. Atoms tagged 0 stayed where the potentials put them, and those tagged 2 moved as one body. The undoped stacks' and crystalline oxides' values were calculated beforehand in the DFT code, with the same PAW files. A threshold shift is the vacuum step of a blank, which is the same stack with a layer of HfO₂, less this stack's. Each film's order is measured by the strongest Bragg peak of its outermost 12 cations, which is 1 in a perfect crystal. With only that many atoms, even a glass has a sizeable peak by chance. They are mostly atoms that are held during the melt, so either film can be less ordered nearer the layer. A cell counts only if a chain of bonds to oxygen joins the silica to the hafnia. By our own rule, a bond is within 1.25 times the sum of two covalent radii, or 3.1 Å for Ag, Cd, Hg, Tl, Pb, Bi and Po. This test wasn't applied to the blank's cells, or to those of the check against measurements.", "check_against_measurements": "This method missed its check: for six elements, differences between mean shifts were 0.32 V off, where 0.25 was allowed and predicting no change gives 0.44. That supports a large change's direction, and not its size. The other quantities are unchecked. No measured shift was compared for V. No measured shift was compared for W.", "limits": "There is no silicon channel, gate metal or fixed charge, and the layer was put at the interface by hand. The potentials have no explicit long-range electrostatics. PET-MAD's energies favour large dipoles more than r²SCAN's do, so it probably exaggerates differences between layers. The slab's free faces can set its gap. The melt's height is fixed by an assumed volume for each oxide, which the added thickness mostly repeats.", "zero_of_the_shifts": "The blank only adds HfO₂ to HfO₂, which should shift nothing, yet its vacuum step lies 0.26 ± 0.05 V from that of the stack with no layer, for an unknown cause. So the zero of these shifts is unsure by about that much, and those from the blank were mostly more negative than the measured ones. This layer's mean shift is negative from the blank and positive from the stack with no layer, so the calculation doesn't show which way it moves a threshold.", "threshold_shift_of_all_cells_V": {"mean": -0.227, "standard_error": 0.069, "cells": 107, "mean_from_the_stack_with_no_layer": 0.031}, "r2SCAN": {"vacuum_step_hafnia_less_silica_eV": -1.927, "slab_gap_eV": 1.841, "highest_filled_state_shares": {"O": 0.94, "Si": 0.0, "Hf": 0.03, "W": 0.0, "V": 0.02}, "lowest_empty_state_shares": {"O": 0.25, "Si": 0.0, "Hf": 0.03, "W": 0.0, "V": 0.72}, "threshold_shift_V": 0.251, "largest_force_left_eV_per_angstrom": 0.582, "dopants": {"V": {"effective_coordination_number": 4.09, "oxygen_bond_angstrom": 1.75, "share_of_its_oxygens_on_Si": 0.12, "share_of_its_oxygens_on_Hf": 0.44}, "W": {"effective_coordination_number": 4.39, "oxygen_bond_angstrom": 1.817, "share_of_its_oxygens_on_Si": 0.0, "share_of_its_oxygens_on_Hf": 0.68}}, "strongest_Bragg_peak_of_the_outermost": {"Hf": 1.0, "Si": 0.53}, "fewest_bonds_to_cut_to_part_the_films": 2, "Si_O_Si_bridges": 47, "oxygens_on_one_Si": 2, "O_O_bonds": 0}, "structure_from_the_learned_potentials": {"cell_angstrom": [10.5, 10.5, 30.0], "elements": "O O O O Si O O Si Si Si O O Si O O O O Si Si O O O O O Si Si O Si O O O O O Si Si Si O Si Si Si Si O O O O O O Si O O O O O O O O O O Si Si Si O O Si O O Si O O O Si O O O Hf O O Hf O O O Hf O O Hf O Hf Hf O O O O Hf Hf Hf O O O Hf Hf O O O O O O O Hf Hf Hf Hf O O Hf Hf O O O O Hf O O Hf Hf O Hf O Hf O O O Hf O O O O O O Hf O O O O O O O O O W W O O O O O O O O W O O O O V O O V O O V O W O V", "tags": "010010111110011101101110100110101000000001110010011010100001000001101110212112121222212221121112211222222211111112221111121121121212121222221211111111111111111111111111111111", "positions_angstrom": [[6.782, 2.084, 7.27], [9.371, 8.43, 10.323], [2.41, 1.189, 8.067], [6.141, 0.869, 5.03], [1.203, 6.665, 11.911], [6.708, 7.78, 6.298], [5.33, 7.345, 12.088], [9.302, 1.171, 11.664], [10.339, 5.179, 9.578], [6.503, 8.344, 11.588], [2.404, 3.186, 11.703], [4.824, 8.987, 5.151], [7.979, 6.825, 6.716], [4.877, 2.061, 11.744], [4.516, 6.105, 9.832], [0.849, 6.149, 10.41], [10.348, 5.186, 7.952], [2.488, 0.377, 9.467], [8.39, 7.345, 9.617], [9.706, 1.882, 7.672], [1.446, 1.22, 10.338], [7.899, 8.232, 12.456], [8.863, 5.809, 9.971], [5.014, 4.557, 7.467], [5.253, 0.706, 10.881], [10.426, 5.354, 6.336], [1.465, 5.712, 5.884], [1.052, 2.628, 11.035], [2.084, 9.349, 9.128], [2.702, 5.34, 8.162], [0.261, 3.684, 10.069], [10.083, 3.88, 5.78], [10.496, 2.158, 12.154], [9.359, 0.531, 8.506], [7.016, 2.098, 5.657], [4.957, 0.007, 5.758], [5.346, 5.989, 5.208], [6.513, 0.741, 8.127], [1.21, 9.049, 7.79], [5.143, 7.518, 5.818], [9.977, 2.309, 6.126], [6.9, 7.773, 10.102], [9.53, 10.231, 12.346], [0.86, 5.569, 13.086], [9.336, 6.486, 5.841], [7.905, 10.429, 8.145], [3.856, 0.207, 10.264], [2.366, 6.455, 7.035], [0.948, 1.643, 5.791], [5.966, 9.91, 11.594], [6.158, 1.16, 9.629], [7.331, 5.355, 6.906], [4.417, 2.427, 19.162], [8.602, 1.874, 5.317], [4.058, 3.559, 9.705], [1.222, 7.476, 7.58], [6.362, 3.542, 5.257], [3.753, 7.246, 6.681], [2.174, 0.802, 6.471], [4.253, 6.302, 11.454], [5.979, 4.816, 6.186], [10.334, 9.829, 8.065], [5.356, 10.391, 7.356], [4.13, 4.898, 8.783], [1.809, 9.721, 6.443], [2.798, 6.941, 11.841], [3.976, 3.38, 11.337], [3.577, 0.885, 5.65], [9.29, 0.96, 10.058], [4.345, 4.785, 12.054], [9.403, 8.685, 11.932], [8.545, 7.534, 8.036], [7.653, 5.551, 23.144], [9.638, 6.714, 14.997], [2.401, 6.67, 23.44], [2.513, 6.894, 21.338], [2.248, 9.34, 21.076], [9.403, 1.418, 23.442], [5.487, 5.268, 17.656], [7.651, 8.077, 22.952], [9.343, 6.991, 21.258], [4.151, 4.086, 24.54], [4.143, 2.83, 22.957], [5.902, 8.043, 24.903], [2.401, 1.421, 23.442], [6.848, 0.274, 15.276], [5.903, 6.669, 23.435], [4.15, 9.336, 24.538], [2.404, 5.236, 24.97], [6.996, 9.317, 18.874], [5.917, 9.496, 21.126], [0.648, 8.076, 22.954], [7.489, 8.267, 20.712], [2.206, 0.395, 19.655], [4.173, 3.242, 20.946], [5.904, 5.235, 24.964], [0.649, 2.827, 22.959], [4.576, 2.561, 16.019], [5.829, 0.429, 19.545], [5.902, 1.419, 23.44], [9.402, 2.791, 24.912], [2.399, 8.043, 24.91], [5.901, 10.483, 24.967], [2.402, 10.485, 24.968], [4.151, 0.304, 23.148], [7.651, 2.827, 22.956], [0.864, 6.477, 19.599], [9.34, 5.66, 19.507], [7.711, 2.98, 20.83], [0.563, 3.171, 20.77], [4.096, 8.418, 20.882], [5.936, 1.682, 21.215], [6.658, 2.889, 14.34], [0.651, 9.332, 24.539], [7.652, 9.331, 24.537], [9.402, 10.482, 24.968], [0.075, 4.068, 18.853], [9.459, 1.681, 21.379], [5.847, 6.964, 21.168], [3.263, 2.729, 17.455], [9.663, 7.967, 18.804], [7.652, 0.302, 23.15], [6.717, 9.44, 16.827], [6.136, 5.459, 19.559], [9.401, 8.04, 24.906], [0.522, 8.223, 20.76], [3.664, 7.302, 19.116], [7.653, 4.085, 24.537], [5.765, 0.618, 17.486], [9.401, 5.234, 24.966], [2.662, 4.761, 18.105], [0.652, 4.084, 24.543], [2.451, 1.755, 21.203], [5.901, 2.794, 24.908], [7.746, 4.254, 19.256], [0.652, 0.3, 23.149], [0.654, 5.549, 23.15], [2.4, 2.794, 24.914], [9.404, 6.668, 23.437], [4.143, 8.079, 22.954], [6.095, 4.132, 21.156], [4.151, 5.553, 23.149], [4.068, 10.02, 19.543], [5.511, 7.988, 16.301], [7.571, 6.787, 19.305], [8.031, 1.225, 19.44], [2.209, 4.277, 20.764], [8.584, 8.844, 16.413], [2.631, 5.859, 19.529], [9.845, 7.671, 17.021], [9.405, 4.248, 21.137], [7.414, 2.625, 16.969], [1.358, 2.87, 16.756], [9.169, 9.614, 20.983], [0.259, 7.917, 12.381], [9.586, 3.846, 15.829], [3.942, 5.701, 15.233], [6.713, 5.648, 15.037], [6.319, 1.936, 15.866], [2.627, 0.966, 17.837], [0.402, 1.631, 19.463], [9.656, 5.853, 17.441], [6.908, 4.41, 11.939], [0.274, 4.149, 16.927], [1.069, 5.226, 15.747], [0.925, 8.215, 16.706], [9.542, 0.533, 19.99], [4.237, 5.113, 20.176], [9.066, 4.398, 13.451], [10.304, 5.296, 14.481], [0.468, 9.842, 19.44], [5.396, 6.14, 16.026], [7.964, 1.938, 12.138], [7.673, 3.501, 12.969]]}, "structure_after_r2SCAN": {"cell_angstrom": [10.5, 10.5, 30.0], "elements": "O O O O Si O O Si Si Si O O Si O O O O Si Si O O O O O Si Si O Si O O O O O Si Si Si O Si Si Si Si O O O O O O Si O O O O O O O O O O Si Si Si O O Si O O Si O O O Si O O O Hf O O Hf O O O Hf O O Hf O Hf Hf O O O O Hf Hf Hf O O O Hf Hf O O O O O O O Hf Hf Hf Hf O O Hf Hf O O O O Hf O O Hf Hf O Hf O Hf O O O Hf O O O O O O Hf O O O O O O O O O W W O O O O O O O O W O O O O V O O V O O V O W O V", "tags": "010010111110011101101110100110101000000001110010011010100001000001101110212112121222212221121112211222222211111112221111121121121212121222221211111111111111111111111111111111", "positions_angstrom": [[6.782, 2.084, 7.27], [9.408, 8.373, 10.331], [2.41, 1.189, 8.067], [6.141, 0.869, 5.03], [1.215, 6.548, 11.866], [6.708, 7.78, 6.298], [5.358, 7.296, 12.095], [9.386, 1.095, 11.696], [10.322, 5.138, 9.565], [6.519, 8.321, 11.584], [2.398, 3.251, 11.666], [4.824, 8.987, 5.151], [7.979, 6.825, 6.716], [4.773, 1.98, 11.696], [4.526, 6.104, 9.825], [0.866, 6.113, 10.349], [10.348, 5.186, 7.952], [2.514, 0.349, 9.449], [8.405, 7.318, 9.611], [9.706, 1.882, 7.672], [1.525, 1.213, 10.358], [7.918, 8.192, 12.452], [8.852, 5.777, 9.971], [5.014, 4.557, 7.467], [5.246, 0.654, 10.852], [10.426, 5.354, 6.336], [1.465, 5.712, 5.884], [1.072, 2.618, 11.019], [2.071, 9.332, 9.13], [2.702, 5.34, 8.162], [0.229, 3.643, 10.067], [10.083, 3.88, 5.78], [10.576, 2.096, 12.173], [9.359, 0.531, 8.506], [7.016, 2.098, 5.657], [4.957, 0.007, 5.758], [5.346, 5.989, 5.208], [6.513, 0.741, 8.127], [1.21, 9.049, 7.79], [5.143, 7.518, 5.818], [9.977, 2.309, 6.126], [6.92, 7.76, 10.103], [9.658, 10.137, 12.338], [0.883, 5.32, 12.915], [9.336, 6.486, 5.841], [7.905, 10.429, 8.145], [3.906, 0.096, 10.178], [2.366, 6.455, 7.035], [0.948, 1.643, 5.791], [5.966, 9.875, 11.595], [6.175, 1.153, 9.638], [7.331, 5.355, 6.906], [4.082, 1.469, 18.675], [8.602, 1.874, 5.317], [4.06, 3.548, 9.679], [1.222, 7.476, 7.58], [6.362, 3.542, 5.257], [3.753, 7.246, 6.681], [2.174, 0.802, 6.471], [4.274, 6.264, 11.443], [5.979, 4.816, 6.186], [10.334, 9.829, 8.065], [5.356, 10.391, 7.356], [4.13, 4.898, 8.783], [1.809, 9.721, 6.443], [2.806, 6.857, 11.855], [3.974, 3.354, 11.301], [3.577, 0.885, 5.65], [9.331, 0.928, 10.08], [4.411, 4.746, 12.023], [9.442, 8.597, 11.938], [8.545, 7.534, 8.036], [7.435, 4.651, 22.671], [9.561, 6.245, 14.758], [2.183, 5.77, 22.967], [2.323, 5.972, 20.859], [2.045, 8.425, 20.606], [9.185, 0.519, 22.968], [5.452, 4.466, 17.087], [7.433, 7.177, 22.478], [9.131, 6.08, 20.823], [3.933, 3.186, 24.067], [3.925, 1.93, 22.484], [5.684, 7.143, 24.43], [2.183, 0.521, 22.969], [6.846, -0.489, 14.851], [5.685, 5.769, 22.962], [3.932, 8.436, 24.065], [2.186, 4.336, 24.497], [6.877, 8.452, 18.432], [5.703, 8.579, 20.646], [0.43, 7.177, 22.481], [7.302, 7.376, 20.246], [1.997, -0.516, 19.201], [3.952, 2.313, 20.459], [5.686, 4.335, 24.491], [0.431, 1.927, 22.486], [4.284, 1.558, 15.575], [5.602, -0.501, 19.065], [5.684, 0.519, 22.967], [9.184, 1.892, 24.439], [2.181, 7.143, 24.437], [5.683, 9.583, 24.494], [2.184, 9.585, 24.495], [3.933, -0.596, 22.675], [7.433, 1.927, 22.483], [0.667, 5.512, 19.155], [9.109, 4.778, 19.022], [7.487, 2.084, 20.356], [0.345, 2.276, 20.314], [3.887, 7.495, 20.404], [5.695, 0.779, 20.712], [6.3, 2.119, 13.962], [0.433, 8.432, 24.066], [7.434, 8.431, 24.064], [9.184, 9.582, 24.495], [-0.18, 3.175, 18.298], [9.245, 0.784, 20.918], [5.626, 6.054, 20.702], [2.933, 1.738, 16.94], [9.471, 7.023, 18.52], [7.434, -0.598, 22.677], [6.788, 8.683, 16.376], [5.923, 4.57, 19.096], [9.183, 7.14, 24.433], [0.316, 7.296, 20.295], [3.469, 6.372, 18.627], [7.435, 3.185, 24.064], [5.618, -0.3, 17.026], [9.183, 4.334, 24.493], [2.462, 3.814, 17.626], [0.434, 3.184, 24.07], [2.226, 0.849, 20.752], [5.683, 1.894, 24.435], [7.516, 3.367, 18.799], [0.434, -0.6, 22.676], [0.436, 4.649, 22.677], [2.182, 1.894, 24.44], [9.186, 5.768, 22.964], [3.925, 7.179, 22.481], [5.876, 3.224, 20.689], [3.933, 4.653, 22.676], [3.849, 9.089, 19.058], [5.882, 7.049, 15.718], [7.34, 5.901, 18.855], [7.832, 0.357, 18.976], [1.991, 3.366, 20.279], [8.776, 8.362, 16.271], [2.43, 4.93, 19.029], [9.808, 6.903, 16.701], [9.196, 3.341, 20.65], [7.11, 1.898, 16.533], [1.072, 2.022, 16.141], [8.955, 8.746, 20.549], [0.246, 7.745, 12.418], [9.376, 3.212, 15.246], [3.966, 5.14, 14.784], [6.716, 4.56, 14.34], [6.096, 1.113, 15.414], [2.277, -0.0, 17.337], [0.179, 0.748, 19.006], [9.355, 5.088, 16.999], [6.791, 3.963, 11.678], [0.049, 3.334, 16.414], [0.918, 4.543, 15.463], [0.964, 7.269, 16.632], [9.326, -0.362, 19.53], [4.032, 4.169, 19.662], [8.962, 4.27, 13.029], [10.219, 4.838, 14.128], [0.249, 8.957, 19.016], [5.525, 5.27, 15.454], [8.071, 1.807, 12.275], [7.441, 3.348, 12.958]]}, "notes_on_the_results": {"note": "This is one small cell. Its step scatters from cell to cell by 0.6 to 1.2 V, depending on the layer, so only the mean of many is a prediction. A state's shares are as the DFT code divides it among the atoms, and another division would give other shares. In 26 of the 107 cells in the mean, cutting 3 bonds or fewer would part the two films. The other 81 have a mean shift of −0.27 ± 0.08 V."}, "run_times": ["melt and quench of 2 cells with the learned potential PET-MAD, 64 runs (174 atoms): 2,150 to 5,982 s each on 4 vCPUs (AMD EPYC, Intel Xeon).", "r²SCAN relaxation, 128 runs (174 atoms): 134 to 1,128 s each on 16 vCPUs (AMD EPYC, Intel Xeon).", "HSE06 single point (174 atoms): 727 s on 16 vCPUs (AMD EPYC)."]}